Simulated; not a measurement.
{"formula": "Cs2CdCl4", "space_group": "I4/mmm", "property": "electronic permittivity and Born charges", "method": {"name": "HSE06 perturbation theory, with the ions held, on the structure from r²SCAN+rVV10", "program": "dft", "known_error": "In our tests of HSE06 on 19 crystals without moments, the electronic permittivity was typically 2% from the measured one, and at worst 35% too low."}, "notes": ["Those differ slightly, which adds to the error of any difference between the runs, and can by itself fail a check.", "The indices and the reflectance, at normal incidence, hold well below the gap and above the vibrations, and the polarisability is by Clausius and Mossotti's relation. A single permittivity is a mean over directions, and the single index and the reflectance follow from the mean electronic permittivity. The principal indices are listed lowest first, and the birefringence is their spread.", "Tensors have x along a and y in the plane of a and b, and a Born tensor is that of the atom at its site's listed position, with a row for each direction of the field. An element's sites are numbered in the structure's order.", "The structure's stability wasn't tested in HSE06.", "The remaining notes are on the crystal's structure and ground state.", "The gap of a halide in r²SCAN+rVV10 is typically 25 to 35% too narrow, by our tests."], "caution": "Some of these results are doubtful; see the notes after them.", "structure": {"cell": {"a": 5.232, "c": 16.853}, "sites": [["Cs", "4e", 0, 0, 0.358], ["Cd", "2a", 0, 0, 0], ["Cl", "4c", 0, 0.5, 0], ["Cl", "4e", 0, 0, 0.1545]], "relaxed_in": "r²SCAN+rVV10", "starting_structure": "a measured one from the Crystallography Open Database"}, "values": {"electronic_permittivity": 2.73, "refractive_index": 1.65, "principal_refractive_indices": [1.642, 1.657, 1.657], "birefringence": 0.015, "reflectance_below_the_gap": 0.06, "electronic_polarisability_Å3_per_formula_unit": 20.1, "electronic_permittivity_tensor": [[2.75, 0, 0], [0, 2.75, 0], [0, 0, 2.7]], "born_charges_e": [{"site": "Cs", "mean": 1.3, "tensor": [[1.28, 0, 0], [0, 1.28, 0], [0, 0, 1.34]]}, {"site": "Cd", "mean": 2.51, "tensor": [[2.65, 0, 0], [0, 2.65, 0], [0, 0, 2.22]]}, {"site": "Cl1", "mean": -1.3, "tensor": [[-1.02, 0, 0], [0, -2.08, 0], [0, 0, -0.82]]}, {"site": "Cl2", "mean": -1.25, "tensor": [[-1.05, 0, 0], [0, -1.05, 0], [0, 0, -1.63]]}]}, "ground_state": {"method": "r²SCAN+rVV10", "program": "dft", "energy_above_hull_meV_per_atom": 0, "magnetic_order": "none"}, "notes_on_the_results": {"notes": ["The field's k-mesh was a little too coarse. So HSE06's response is corrected by two thirds of the change that r²SCAN shows from that mesh to a converged one, since HSE06's electronic permittivity changed by about that share in our tests. Uncorrected, the mean electronic permittivity is 2.71.", "The remaining notes are on the crystal's structure and ground state.", "Learned potentials relaxed some other structures of this formula and put them higher, and DFT didn't calculate them, so one may still be lower."]}, "run_times": {"this_property": ["HSE06 single point (7 atoms, 16 k-points): 8 s on 16 vCPUs (AMD EPYC).", "HSE06 DFPT permittivity and Born charges with their ground state (7 atoms, 16 k-points): 3.0 min on 16 vCPUs (AMD EPYC).", "r²SCAN DFPT permittivity and Born charges with their ground state (7 atoms, 16 k-points): 27 s on 4 vCPUs (AMD EPYC).", "r²SCAN DFPT permittivity and Born charges with their ground state (7 atoms, 36 k-points, further k-points of its own for the field's response): 17 s on 4 vCPUs (AMD EPYC).", "Together these used 53 vCPU-minutes."]}}